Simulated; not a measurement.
{"formula": "Rb3Dy2YS6", "space_group": "C2/m", "property": "relaxed structure and formation energy", "method": {"name": "r²SCAN+rVV10", "program": "our DFT code"}, "notes": ["A learned potential took the relaxation's first steps, and DFT finished it. No distortion of lower symmetry was looked for, except any that an order of spins or orbitals brings, so the crystal may be unstable against one.", "The hull is built from a list of measured and predicted phases of these elements, in the same method. Most of those were relaxed by a learned potential and then loosely by DFT, which in a few left the potential's cell as it was.", "A label such as Rb1 counts that element's sites, in the structure's order.", "The formation energy is relative to bcc Rb, hcp Dy (taken without spin, though weak 5d moments would lower that metal by about 20 meV per atom in r²SCAN with 4f frozen), hcp Y (ferromagnetic in r²SCAN+rVV10, unlike the real metal; the moments lower that metal by about 40 meV per Y atom) and orthorhombic S₈.", "Our list of phases has no other structure of this formula, so none was compared.", "Dy is calculated as trivalent, with its 4f electrons held in the core, so their moment and levels are left out. Its PAW file is pslibrary's, regenerated with an added f projector that was set by agreement with VASP.", "Holding 4f in the core leaves false steps in formation energy from one lanthanide to the next. The energy above the hull mostly cancels these steps. A frozen 4f shell overstates the lanthanides' contraction. In our r²SCAN tests against measured cells, insulators' volumes were typically 2% too large with Pr or Nd and 1 to 2% too small with Dy to Tm, against 0.5% too large with Y, La or Lu.", "The gap in r²SCAN+rVV10 is usually too narrow, but the 4f levels that are left out, above all Pr's and Tb's, can really lie inside a wide gap, and make the real one narrower still."], "structure": {"cell": {"a": 6.997, "b": 12.12, "c": 7.959, "beta": 107.04}, "sites": [["Rb", "2a", 0, 0, 0], ["Rb", "4g", 0, 0.3334, 0], ["Dy", "4h", 0, 0.1667, 0.5], ["Y", "2d", 0, 0.5, 0.5], ["S", "4i", 0.2308, 0, 0.6938], ["S", "8j", 0.2315, 0.3331, 0.6938]], "relaxed_in": "r²SCAN+rVV10", "before_relaxation": {"source": "a calculated one from the Alexandria database", "space_group": "C2/m", "cell": {"a": 7.069, "b": 12.244, "c": 8.043, "beta": 107.04}, "sites": [["Rb", "2a", 0, 0, 0], ["Rb", "4g", 0, 0.3334, 0], ["Dy", "4h", 0, 0.1667, 0.5], ["Y", "2d", 0, 0.5, 0.5], ["S", "4i", 0.2302, 0, 0.692], ["S", "8j", 0.2309, 0.3331, 0.692]]}}, "values": {"formation_energy_eV_per_atom": -2.182, "energy_above_hull_meV_per_atom": 0, "band_gap_eV": 2.61, "gap_is_direct": false, "least_direct_gap_eV": 2.99, "density_g_per_cm3": 4.44, "volume_Å3_per_atom": 26.89, "magnetic_order_without_4f_moments": "none", "dimensions_of_bonding": 3, "is_polar": false, "nearest_neighbours_Å": {"Dy–S": 2.76, "Y–S": 2.76, "Rb–S": 3.29}, "neighbours": {"Rb1": "6 S (2 at 3.29 and 4 at 3.30 Å) [RbS₆ octahedron, angles 76 to 104°]", "Rb2": "6 S (2 at 3.29 and 4 at 3.30 Å) [RbS₆ octahedron, angles 76 to 104°]", "Dy": "6 S at 2.76 Å [DyS₆ octahedron, angles 86 to 94°]", "Y": "6 S at 2.76 Å [YS₆ octahedron, angles 86 to 94°]", "S1": "2 Dy at 2.76 Å, 1 Y at 2.76 Å and 3 Rb (1 at 3.29 and 2 at 3.30 Å)", "S2": "2 Dy at 2.76 Å, 1 Y at 2.76 Å and 3 Rb (1 at 3.29 and 2 at 3.30 Å)"}, "lowest_mixture_of_other_formulas": [{"formula": "RbDyS2", "space_group": "R-3m", "share_of_atoms": 0.667, "formation_energy_eV_per_atom": -2.182, "structure_is_from": "the Materials Project"}, {"formula": "RbYS2", "space_group": "R-3m", "share_of_atoms": 0.333, "formation_energy_eV_per_atom": -2.182, "structure_is_from": "the Materials Project"}], "energy_above_that_mixture_meV_per_atom": 0}, "notes_on_the_results": {"notes": ["Through its 6 S, Dy shares edges with 3 Dy and 3 Y. Through its 6 S, Y shares edges with 6 Dy. That count leaves out Rb.", "No moments survive from a start with parallel spins.", "The band gap is indirect, from Γ to the zone-boundary point k = (0.5, 0.5, −0.5). The least direct gap lies at a point near k = (0.5, 0.39, −0.5). Here k is in the reciprocal axes of the conventional cell."], "on_the_method": {"known_error": "On compounds with a large volume per atom in our tests, it missed measured formation enthalpies by 0.06 eV per atom and volumes by 1.7% on average. Its competing phases and elements may have used any of our builds. Put on one zero, their energies agreed within 0.13 meV per atom in nine of ten, but about one magnetic run in fifty ended in another state."}}, "run_times": {"relaxation_and_ground_state": ["The learned potential PET-OMat, first guess at the structure, which DFT may not use (12 atoms): 11 s on 4 vCPUs (AMD EPYC).", "Our DFT code, r²SCAN+rVV10 single point (12 atoms, 30 k-points, spin-polarised): 34 s on 4 vCPUs (Intel Xeon).", "Our DFT code, r²SCAN+rVV10 single point (12 atoms, 120 k-points): 8 s on 16 vCPUs (Intel Xeon).", "Our DFT code, r²SCAN+rVV10 relaxation (12 atoms, 30 k-points, 4 steps): 12 s on 16 vCPUs (Intel Xeon).", "Our DFT code, r²SCAN+rVV10 single point with band energies (12 atoms, 30 k-points, bands at 76 k-points): 11 s on 16 vCPUs (Intel Xeon).", "Our DFT code, r²SCAN+rVV10 single point with band energies, 2 runs (12 atoms, 30 k-points): 18 s (bands at 18 k-points) and 24 s (bands at 27 k-points) on 4 vCPUs (Intel Xeon).", "Together these used 14 vCPU-minutes."]}}